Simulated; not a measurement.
{"formula": "CaSc2Au4Al", "space_group": "R-3m", "property": "electric field gradients and quadrupole couplings", "method": {"name": "r²SCAN", "program": "dft", "known_error": "These runs use's own PAW data, which differ from the ground state's."}, "notes": ["The gradients are for atoms at rest. Vzz is the tensor's principal value of largest size. A coupling is the size of eQVzz/h, for the isotope's tabulated quadrupole moment Q (Stone, IAEA, INDC(NDS)-0833, 2021). A site's number counts its element's sites in the structure's order.", "Spin–orbit coupling is left out, which can move the gradients at and beside Au. In our tests it moved some heavy elements' by next to nothing, and Bi's in Bi₂Se₃ by over half."], "caution": "Some of these results are doubtful; see the notes after them.", "values": {"sites": {"Ca": {"Vzz_1e21_V_per_m2": -1.69, "asymmetry": 0.0, "isotope": "43Ca", "quadrupole_coupling_size_MHz": 1.66, "highest_NQR_line_MHz": 0.356}, "Sc": {"Vzz_1e21_V_per_m2": 3.51, "asymmetry": 0.0, "isotope": "45Sc", "quadrupole_coupling_size_MHz": 18.7, "highest_NQR_line_MHz": 4.0}, "Au1": {"Vzz_1e21_V_per_m2": -2.26, "asymmetry": 0.0, "Vzz_axis": "along c (along its bonds to Ca and Sc)", "isotope": "197Au", "quadrupole_coupling_size_MHz": 29.9, "highest_NQR_line_MHz": 14.9}, "Au2": {"Vzz_1e21_V_per_m2": -12.3, "asymmetry": 0.0, "Vzz_axis": "along c (towards a neighbouring Al)", "isotope": "197Au", "quadrupole_coupling_size_MHz": 162, "highest_NQR_line_MHz": 81.0}, "Al": {"Vzz_1e21_V_per_m2": -1.02, "asymmetry": 0.0, "isotope": "27Al", "quadrupole_coupling_size_MHz": 3.62, "highest_NQR_line_MHz": 1.09}}}, "structure": {"cell": {"a": 4.678, "c": 24.953}, "sites": [["Ca", "3a", 0, 0, 0], ["Sc", "6c", 0, 0, 0.2434], ["Au", "6c", 0, 0, 0.1273], ["Au", "6c", 0, 0, 0.3945], ["Al", "3b", 0, 0, 0.5]], "relaxed_in": "r²SCAN", "starting_structure": "a calculated one from the Alexandria database"}, "ground_state": {"method": "r²SCAN", "program": "dft", "energy_above_hull_meV_per_atom": 89, "magnetic_order": "none"}, "notes_on_the_results": {"notes": ["By Löwdin's projections in the DFT code, Au1's d orbitals hold 9.61 electrons, and dxy + dx²−y² − (dxz + dyz)/2 − dz² is −0.01, with z along the axis of Vzz; Au2's d orbitals hold 9.62 electrons, and dxy + dx²−y² − (dxz + dyz)/2 − dz² is −0.01, with z along the axis of Vzz. These counts move charge from anions to cations, so they compare only between sites with like neighbours, and to about 0.03 electron. A positive imbalance makes Vzz more positive, but uneven p orbitals, which aren't counted, often outweigh it.", "The gradient at Au1 and Au2 is less sure than the known error says. Those of linear gold(I) were 11 to 38% too small, and those of square-planar gold(III) up to 1.9 mm/s off, most of all where the measured one is near zero.", "At Ca, Sc and Al, a coarser mesh of k-points may change the gradient by up to a quarter, or by 0.04 × 10²¹ V/m² where it is small."]}, "run_times": {"this_property": ["r²SCAN single point with electric field gradients (8 atoms, 2,916 k-points): 43 s on 4 vCPUs (Intel Xeon).", "r²SCAN single point with electric field gradients on a coarser k-mesh as a check (8 atoms, 1,372 k-points): 38 s on 4 vCPUs (Intel Xeon).", "r²SCAN single point (8 atoms, 578 k-points): 33 s on 4 vCPUs (Intel Xeon).", "Together these used 7.6 vCPU-minutes."]}}